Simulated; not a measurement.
{"fragment": "MoF5", "formula": "MoF5", "face": "β-Mo₂N(001)", "about": "Part of a network of reactions for the thermal atomic layer deposition of Mo2N on itself. The slab was cut from the crystal at rev-vdW-DF2's lattice (a = 4.244, c = 7.987 Å), and is 10.3 Å thick, with its lowest 67% of atoms held and Mo and N outermost. In rev-vdW-DF2 it had the lowest surface energy of 12 endings with the film's own formula, of 8 low-index faces that aren't polar, each in its smallest cell. In rev-vdW-DF2's tests of this slab with Cl, CO and an adatom, a finer k-mesh than the energies' moved an energy of adsorption by up to 0.03 eV (1.3%), a wider cell (where the site was the same) by 0.01 eV (0.4%), and more held layers by 0.01 eV (0.6%), where the percentages are of those energies' mean size. In rev-vdW-DF2 3.5% of the bulk crystal's phonon modes are imaginary, down to 125i cm⁻¹, so it may distort, though this slab didn't. By that functional's static energies this ending would take up more N wherever the film is stable, so a lone fragment here binds to a face that would probably be partly covered. Vibrations are taken on a rigid slab, so by the reduced mass the stretch of a bond to one of its N, other than H's, can be a quarter or more too low. The film is taken to be this form of the crystal, though it may grow in another, or be amorphous.", "method": "Plane-wave PAW DFT. rev-vdW-DF2 made the structures and vibrations, from starts that learned potentials proposed, and r²SCAN+rVV10, optB88-vdW and RPBE are single points on those structures. optB88-vdW is close kin to rev-vdW-DF2, so their agreement shows little, and RPBE has no dispersion, so it binds large fragments too weakly. A star marks what is adsorbed. Each fragment is alone in its cell on a clean face, where a film that grows is crowded and rough. Energies are electronic, with no zero-point energy unless they say so. The slab is Mo72N36, with its lowest 72 atoms held, in a cell of 1.08 nm² by 27.5 Å, with a dipole correction. Its k-mesh is 2×2 shifted for structures and 3×3 shifted for energies, which are extrapolated from a Gaussian smearing of 0.2 eV. Each energy had a search for lower electronic states. rev-vdW-DF2's also tested for a magnet, and the other methods have spin only where it found one. Free molecules and solids were relaxed in rev-vdW-DF2 too, in cells and meshes of their own, and each method has one cutoff for them and the slab. Atoms count as bonded within 1.22 times the sum of their covalent radii plus 0.1 Å, and hollows of different stacking aren't told apart. Wavenumbers are with the slab held still, so by the reduced mass the stretch of a bond to one of its atoms is too low, by up to about half where that atom is much the lighter.", "search": "The learned potential PET-MAD relaxed 112 starts, which were made by bringing the free molecule down onto the face, and as that could put its centre on the slab, 72 more that were docked. It then tried 96 changes to the lowest. Another learned potential relaxed 144 more starts. DFT relaxed 3 of the proposed structures.", "known_errors": ["Against 9 binding energies of H, O and small molecules on Ru, Rh and Ir, derived from measurements, the mean absolute error was 0.33 eV (29% of the mean size) in rev-vdW-DF2, 0.49 (43%) in r²SCAN+rVV10, 0.33 (29%) in optB88-vdW and 0.29 (25%) in RPBE. In rev-vdW-DF2, all of them were too strong. RPBE's error is mostly that of NH₃ and two alkanes, which it binds too weakly or not at all. In rev-vdW-DF2, 7 differences between them of over 0.2 eV (0.61 on average) were 25% off, and 100% had the right sign. So rev-vdW-DF2 missed our pass mark (0.2 eV and 25%, with differences under 50% off and 85% right in sign). Trends between faces are barely tested. No measured case had a halogen, a precursor or a large ligand, or was on Mo or a compound.", "In all 26 whole reactions that were checked against tabulated enthalpies (of metal halides, carbonyls and RuO₄), all four methods put the way from the gaseous precursor to the film too far uphill, by a mean 1.6 to 1.9 eV a molecule (47% to 57% of the mean size). Their spread doesn't show this error, and how it's shared among the steps is unknown.", "A random 75 early fragments were searched again, about three times as hard and from another seed. In rev-vdW-DF2 that found a state over 0.1 eV lower (3% of a mean formation energy) in 6 of them, by at most 0.8 eV. The larger ones among them had had about 50 to 65 starts on PET-MAD, where later ones have 112."], "first_starts_that_became_something_else_on_PET-MAD": {"MoF4* + F*": 9, "MoF3* + 2 F*": 5}, "adsorption_energy_eV": {"reaction": "MoF5(g) → MoF5*", "unpaired_electrons_in_the_gas": 1, "rev-vdW-DF2": -5.48, "r²SCAN+rVV10": -6.39, "optB88-vdW": -5.56, "RPBE": -3.96, "range": "2.43 eV, 45% of their mean size (0.91 eV without RPBE)", "signs": "agree"}, "formation_energy_eV": {"reaction": "Mo(solid) + 5 HF(g) → MoF5* + 2.5 H2(g)", "rev-vdW-DF2": -6.1, "r²SCAN+rVV10": -7.24, "optB88-vdW": -6.59, "RPBE": -4.63, "range": "2.61 eV, 43% of their mean size (1.14 eV without RPBE)", "signs": "agree"}, "desorption": {"about": "Whole, by detailed balance with an ideal gas, assuming that every collision sticks with no barrier, on 15 sites a nm². It may react sooner. The adsorbate's atoms vibrate harmonically on a rigid slab, with imaginary modes and those under 50 cm⁻¹ raised to that, which understates the entropy of what is loosely bound.", "°C": [200, 300, 400], "rev-vdW-DF2_zero_point_change_on_adsorbing_eV": 0.05, "free_energy_of_adsorption_at_10_Pa_eV": {"rev-vdW-DF2": [-3.9, -3.58, -3.26], "r²SCAN+rVV10": [-4.81, -4.49, -4.18], "optB88-vdW": [-3.98, -3.66, -3.35], "RPBE": [-2.38, -2.06, -1.74]}, "log10_rate_constant_per_s": {"rev-vdW-DF2": [-37.7, -27.7, -20.7], "r²SCAN+rVV10": [-47.5, -35.8, -27.6], "optB88-vdW": [-38.6, -28.5, -21.4], "RPBE": [-21.5, -14.4, -9.4], "range": [26.0, 21.4, 18.2], "range_without_RPBE": [9.8, 8.1, 6.9]}}, "in_rev-vdW-DF2": {"bonded": "Mo to 4 Mo; F to 1 Mo (×4)", "bonds_to_the_slab_Å": {"Mo1–Mo(s)": [2.8, 2.8, 2.87, 2.87], "F2–Mo(s)": [2.08], "F4–Mo(s)": [2.09], "F5–Mo(s)": [2.08], "F6–Mo(s)": [2.09]}, "own_bonds_Å": {"Mo1–F2": 2.05, "Mo1–F3": 1.9, "Mo1–F4": 2.04, "Mo1–F5": 2.05, "Mo1–F6": 2.04}, "bader_charge_e": -1.45, "bader_charges_e": {"Mo1": 1.78, "F2": -0.66, "F3": -0.59, "F4": -0.66, "F5": -0.66, "F6": -0.66}, "work_function_eV": {"clean": 4.15, "with_it": 5.42}, "d_band_centre_of_the_bonded_atoms_when_clean_eV": -0.3, "moment_of_the_cell_μB": 0.98, "largest_move_of_a_slab_atom_Å": 0.1, "wavenumbers_cm-1": "90 92 149 163 177 178 190 214 224 355 359 363 365 447 462 475 484 611", "poses_and_their_eV_above_it_on_the_structures_mesh": [["Mo to 4 Mo; F to 1 Mo (×4)", 0.0], ["Mo to 4 Mo and 1 N; F to 1 Mo (×4)", 0.9]], "structure_Å": "Mo1 0.00 0.00 1.70; F2 -1.44 1.45 1.87; F3 0.00 0.00 3.60; F4 -1.44 -1.43 1.81; F5 1.44 -1.45 1.87; F6 1.44 1.43 1.81; Mo(s) 1.48 1.47 -0.28; Mo(s) -1.48 -1.47 -0.28; Mo(s) 1.45 -1.46 -0.21; Mo(s) -1.45 1.45 -0.21"}, "doubts": ["Some of these results are doubtful; see the notes after them."], "notes_on_the_results": {"doubts": ["It has a moment in r²SCAN+rVV10 that differs from rev-vdW-DF2's by over 2 μB, so that energy may include the slab's own magnetism."]}, "run_times": ["a search for a fragment's poses with the learned potential PET-MAD (114 atoms): 1,145 s on 16 vCPUs (Intel Xeon).", "relaxations with a learned potential, and not DFT (114 atoms): 26 s on one shared H100.", "rev-vdW-DF2 relaxation of a slab, 4 runs (108 to 114 atoms): 56 to 751 s each on 16 vCPUs (AMD EPYC, Intel Xeon).", "rev-vdW-DF2 single point on a slab, with a search for lower electronic states, 2 runs (108 atoms): 31 to 1,487 s each on 16 vCPUs (AMD EPYC, Intel Xeon).", "r²SCAN+rVV10 single point on a slab, with a search for lower electronic states (108 atoms): 227 s on 16 vCPUs (AMD EPYC).", "optB88-vdW single point on a slab, with a search for lower electronic states (108 atoms): 95 s on 16 vCPUs (Intel Xeon).", "RPBE single point on a slab, with a search for lower electronic states (108 atoms): 122 s on 16 vCPUs (Intel Xeon).", "rev-vdW-DF2 single point on a slab, with a search for lower electronic states (114 atoms): 359 s on 32 vCPUs (Intel Xeon).", "rev-vdW-DF2 force constants of an adsorbate by finite differences in the DFT code (114 atoms): 3,282 s on 16 vCPUs (Intel Xeon).", "r²SCAN+rVV10 single point on a slab, with a search for lower electronic states (114 atoms): 3,081 s on 32 vCPUs (Intel Xeon).", "optB88-vdW single point on a slab, with a search for lower electronic states (114 atoms): 276 s on 32 vCPUs (Intel Xeon).", "RPBE single point on a slab, with a search for lower electronic states (114 atoms): 231 s on 32 vCPUs (AMD EPYC)."]}